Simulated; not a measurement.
{"formula": "YSc2Zr", "space_group": "C2/m", "property": "orbital make-up of the electronic states", "method": {"name": "r²SCAN, with Löwdin's projections of the states", "program": "our DFT code", "known_error": "In our tests on 61 crystals, our DFT code and VASP agreed within 0.05 eV on a centre and 1 point on a share nine times in ten, but another choice of orbitals often changes a share by 10 to 60% of itself, and typically moves a centre by 0.1 eV, or by 0.3 for an early metal's d and 0.7 for a metal's p."}, "notes": ["Our DFT code projects the states on free atoms' orbitals, made orthogonal by Löwdin's method, and our own script averages over energy, so counts and shares are approximate.", "A shell's centre is the mean energy of the middle 80% of its filled states, over all its element's atoms, and its marks are the means around their 10% and 90% points. Its count includes its share of the bonds, so a formally empty shell has one too.", "Energies are from the Fermi level, and states are counted down to −17 eV. A shell may have gaps between its marks, so its centre is a mean and needn't be a level. Weight in a distant band can pull a mark far out, and the centre too.", "Densities of states are of both spins, and are converged to about 5%, except beside narrow peaks and in dips. Those at the Fermi level are averaged over about 0.1 eV, so beside a steep edge they take in its tail.", "The rest of the states lies in shells that aren't named, such as most elements' outer s, or in no orbital, as between the atoms. Most metals' empty p shells aren't projected on, so their neighbours' counts and shares take in part of that weight.", "The d shells of Y and Sc are wide enough to take in part of the neighbours' states, so their weight in the filled states and at the Fermi level can be too high."], "caution": "The crystal's structure or ground state is in some doubt; see the notes after the results.", "structure": {"cell": {"a": 15.39, "b": 3.333, "c": 8.355, "beta": 95.94}, "sites": [["Y", "4i", 0.1439, 0, 0.4369], ["Sc", "4i", 0.2339, 0, 0.8313], ["Sc", "4i", 0.458, 0, 0.2628], ["Zr", "4i", 0.0896, 0, 0.0618]], "relaxed_in": "r²SCAN", "starting_structure": "a calculated one from the Alexandria database"}, "values": {"filled_shells": {"Y 4d": {"electrons_per_atom": 2.2, "centre_eV": -1.04, "lower_mark_eV": -2.2, "upper_mark_eV": -0.2}, "Sc 3d": {"electrons_per_atom": 1.7, "centre_eV": -0.94, "lower_mark_eV": -2.0, "upper_mark_eV": -0.2}, "Zr 4d": {"electrons_per_atom": 3.3, "centre_eV": -1.17, "lower_mark_eV": -2.2, "upper_mark_eV": -0.3}}, "states_at_the_fermi_level_per_eV_per_atom": 1.06, "mean_states_per_eV_per_atom_in_ranges_from_the_fermi_level": {"−1.5 to 0 eV": 1.26, "−0.3 to 0 eV": 1.14, "0 to 0.3 eV": 1.12, "0 to 1.5 eV": 1.5}, "shares_at_the_fermi_level_percent": {"Sc 3d": 41, "Y 4d": 23, "Zr 4d": 21, "the rest": 15}, "states_at_the_fermi_level_per_eV_per_atom_of_its_element": {"Y 4d": 0.97, "Sc 3d": 0.86, "Zr 4d": 0.87}}, "ground_state": {"method": "r²SCAN", "program": "our DFT code", "energy_above_hull_meV_per_atom": 62, "magnetic_order": "antiferromagnetic", "kind_of_order_is_decided_in_this_method": false}, "notes_on_the_results": {"notes": ["Within 1.5 eV of the Fermi level the density of states, per eV and atom and averaged over about 0.1 eV, is highest (2.13) at +1.35 eV. Within 1.5 eV of the Fermi level it is lowest (1.03) at −0.95 eV.", "The remaining notes are on the crystal's structure and ground state.", "The magnetic order is undecided, since the lowest states are too close to rank with confidence. DFT often gives a metal weak moments that the real one lacks, so this one's may not be real."]}, "run_times": {"this_property": ["Our DFT code, r²SCAN single point with density of states, with its SCF unconverged (16 atoms, 363 k-points, 1,600-point k-mesh for the density of states, spin-polarised): 8.2 min on 16 vCPUs (AMD EPYC).", "Our DFT code, r²SCAN single point with density of states (16 atoms, 363 k-points, 1,600-point k-mesh for the density of states, spin-polarised): 15 min on 32 vCPUs (AMD EPYC).", "Together these used 10 vCPU-hours."]}}